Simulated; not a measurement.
{"material": "amorphous Ge₂₂In₁₇Te₆₁", "nominal_atomic_percent": {"Ge": 22.0, "In": 17.0, "Te": 61.0}, "how_its_cells_were_made": "A learned potential (a NEP) cooled 6 melts of about 101 atoms (starting temperature 1200 K) at 0.7 K/ps, under 0.3 GPa, and another, PET-MAD, annealed them. VASP, in r²SCAN+rVV10 without spin, then relaxed each glass's atoms and volume at 0 K. The melts were cooled under a load, which was chosen to bring six trial glasses near their measured densities. So fast a quench leaves more disorder than a real glass has, and the composition may really crystallise or unmix.", "remarks": ["Some of these results are doubtful; see the notes after them."], "cell": "Number 3 of 5. One cell's values scatter about the glass's.", "atoms_in_the_cell": {"Ge": 22, "In": 18, "Te": 62}, "structure": {"method": "A learned potential's quench, last relaxed in r²SCAN+rVV10 by our DFT code.", "cubic_cell_side_angstrom": 15.065, "positions_angstrom": {"Ge": [[11.55, 4.32, 13.92], [6.67, 2.91, 5.26], [4.96, 10.81, 0.85], [13.56, 0.12, 8.61], [8.79, 4.28, 11.05], [0.35, 3.55, 2.54], [7.21, 7.39, 8.7], [14.81, 12.95, 11.98], [1.88, 2.33, 4.03], [10.83, 8.63, 11.79], [5.95, 6.82, 5.15], [11.88, 12.26, 7.82], [0.41, 7.41, 1.76], [4.29, 5.31, 1.47], [0.67, 2.6, 6.25], [14.81, 6.78, 8.39], [8.14, 9.84, 6.05], [0.45, 9.07, 7.48], [10.59, 12.71, 12.85], [3.57, 8.73, 14.43], [8.63, 11.64, 9.3], [9.3, 0.53, 0.44]], "In": [[5.57, 13.73, 7.46], [2.54, 1.14, 12.49], [8.37, 14.72, 4.23], [12.76, 5.35, 5.18], [15.06, 9.17, 11.59], [5.32, 3.38, 13.17], [5.98, 1.6, 9.58], [8.62, 11.89, 1.12], [7.54, 8.63, 2.46], [3.76, 7.97, 10.63], [2.13, 13.36, 1.12], [13.67, 1.04, 14.92], [11.89, 8.39, 3.32], [3.48, 6.0, 6.37], [1.16, 13.38, 6.78], [3.23, 11.62, 12.42], [14.85, 10.99, 3.74], [10.05, 1.33, 8.04]], "Te": [[4.46, 13.11, 14.53], [9.71, 10.1, 3.53], [14.81, 6.41, 11.05], [6.81, 5.87, 2.77], [8.05, 12.86, 6.28], [3.55, 12.01, 6.63], [11.37, 4.43, 11.19], [13.46, 0.2, 11.32], [8.39, 6.78, 6.39], [10.39, 14.19, 2.33], [3.85, 3.99, 4.28], [11.78, 13.4, 5.5], [6.29, 1.24, 3.04], [5.69, 9.38, 4.46], [6.33, 13.99, 10.17], [3.07, 7.72, 2.01], [2.5, 14.88, 3.61], [4.95, 6.02, 8.9], [8.14, 13.84, 13.92], [12.7, 10.6, 11.53], [4.97, 1.37, 6.81], [10.49, 10.06, 8.06], [8.08, 3.36, 8.68], [0.32, 5.82, 4.01], [13.14, 2.39, 2.2], [6.56, 9.91, 8.51], [5.35, 6.07, 13.92], [2.43, 11.23, 2.91], [9.46, 2.0, 5.4], [12.32, 6.45, 7.69], [7.8, 2.32, 12.47], [14.35, 6.01, 14.97], [13.37, 9.44, 5.52], [11.2, 11.24, 0.03], [8.04, 6.79, 11.18], [6.27, 12.3, 2.7], [14.94, 2.29, 12.63], [3.78, 1.78, 14.93], [8.08, 2.65, 1.41], [10.61, 8.35, 14.55], [5.32, 9.83, 12.01], [14.4, 13.82, 4.53], [7.22, 9.6, 14.92], [1.98, 9.92, 9.7], [1.33, 4.58, 7.9], [2.72, 6.36, 12.73], [1.39, 4.14, 0.16], [3.8, 3.04, 10.76], [2.34, 8.47, 5.78], [14.37, 12.26, 8.7], [12.45, 2.86, 8.57], [1.27, 10.2, 13.95], [13.13, 2.48, 5.79], [13.79, 9.47, 1.44], [14.64, 13.48, 14.84], [8.99, 10.73, 11.87], [11.06, 1.5, 13.81], [10.99, 5.79, 3.14], [2.22, 13.85, 10.98], [10.71, 14.02, 9.5], [9.26, 5.6, 14.34], [1.22, 0.85, 8.13]]}}, "density": {"method": "The volume that VASP's r²SCAN+rVV10 gave after the learned potential's quench.", "known_error": "It was about 4% under the measured density in 32 chalcogenide glasses and films.", "g_per_cm3": 5.62}, "thermal_conductivity": {"method": "Calculated by the harmonic theory of Allen and Feldman, in r²SCAN+rVV10 without spin, by our plane-wave PAW DFT code. That relaxed the cell's atoms again at its volume, to 0.003 eV/Å, and found its force constants by perturbation theory, at 300 eV and Γ. They were interpolated to 4×4×4 wavevectors, with the long-ranged forces of the Born charges. A mode's diffusivity sums its couplings to the others by the heat flux, and we gave that sum's delta function a Gaussian's standard deviation of 0.3 meV, which is four spacings of the lower half of the modes. The modes have Bose–Einstein statistics, and the structure is frozen at every temperature. Anharmonicity, the long free paths of sound waves, any electrons' heat and a film's interfaces are left out.", "known_error": "It usually reads low, and it failed its check on changes. For about 35 chalcogenide glasses and films at room temperature, it gave a median of about 0.75 of the measured value, and 0.6 to 1.15 for eight in ten. Most bulk selenides read about 0.7, as did Ge₂Sb₂Te₅, the best-measured film, while one laboratory's films and two Te-rich glasses mostly read high. It followed the changes among bulk Ge–Ga–Se glasses, but among like tellurides it did worse than assuming none. Other temperatures are unchecked, and many such glasses soften or crystallise below 600 K.", "at_300_k_w_per_m_k": 0.14, "along_x_y_and_z_at_300_k_w_per_m_k": [0.135, 0.133, 0.153], "by_temperature_w_per_m_k": {"100 K": 0.131, "150 K": 0.137, "200 K": 0.139, "250 K": 0.14, "300 K": 0.14, "400 K": 0.141, "500 K": 0.141, "600 K": 0.141}}, "dielectric_response": {"method": "Perturbation theory in r²SCAN+rVV10 by our DFT code, on one shifted k-point, with the ions' part from the harmonic modes at Γ. One soft mode can dominate that part in a cell.", "known_error": "These weren't checked against measurements, and defect levels in a quenched cell's gap can inflate them. In 99 chalcogenide cells the electronic constant was a median 6% above that of a method in VASP, and the static one 9%. In this cell, the program warned that the k-points may be too few for this response.", "electronic_dielectric_constant": 16.5, "static_dielectric_constant": 29.8, "mean_born_charges_e": {"Ge": 2.17, "In": 2.89, "Te": -1.61}}, "notes_on_the_results": {"remarks": ["1 of the 6 melts ended with crystallites or stacked layers, and is left out."]}, "run_times": ["r²SCAN+rVV10 relaxation, perturbation theory with a field and Allen–Feldman sums in our DFT code (102 atoms): 3,598 s on 16 vCPUs (AMD EPYC)."]}